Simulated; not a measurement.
{"formula": "Ni6GaAl5", "space_group": "Cmmm", "property": "electric field gradients and quadrupole couplings", "method": {"name": "r²SCAN", "program": "our DFT code", "known_error": "In our tests on 74 crystals, 83 quadrupole couplings of various elements lay typically 10% from the measured ones, and within 25% four times in five, though small ones can be far off."}, "notes": ["The gradients are for atoms at rest. Vzz is the tensor's principal value of largest size. A coupling is the size of eQVzz/h, for the isotope's tabulated quadrupole moment Q (Stone, IAEA, INDC(NDS)-0833, 2021). A site's number counts its element's sites in the structure's order."], "caution": "Some of these results are doubtful; see the notes after them.", "values": {"sites": {"Ni1": {"Vzz_1e21_V_per_m2": -0.06, "asymmetry": 0.38, "isotope": "61Ni", "quadrupole_coupling_size_MHz": 0.234, "highest_NQR_line_MHz": 0.12}, "Ni2": {"Vzz_1e21_V_per_m2": -0.04, "asymmetry": 0.95, "isotope": "61Ni", "quadrupole_coupling_size_MHz": 0.173, "highest_NQR_line_MHz": 0.098}, "Ga": {"Vzz_1e21_V_per_m2": -0.08, "asymmetry": 0.61, "isotope": "69Ga", "quadrupole_coupling_size_MHz": 0.332, "highest_NQR_line_MHz": 0.176}, "Al1": {"Vzz_1e21_V_per_m2": 0.47, "asymmetry": 0.19, "Vzz_axis": "along c", "isotope": "27Al", "quadrupole_coupling_size_MHz": 1.66, "highest_NQR_line_MHz": 0.493}, "Al2": {"Vzz_1e21_V_per_m2": -0.23, "asymmetry": 0.03, "Vzz_axis": "along c", "isotope": "27Al", "quadrupole_coupling_size_MHz": 0.808, "highest_NQR_line_MHz": 0.242}, "Al3": {"Vzz_1e21_V_per_m2": 0.03}}}, "structure": {"cell": {"a": 4.053, "b": 12.16, "c": 5.727}, "sites": [["Ni", "4k", 0, 0, 0.2508], ["Ni", "8n", 0, 0.3332, 0.2503], ["Ga", "2b", 0.5, 0, 0], ["Al", "2c", 0.5, 0, 0.5], ["Al", "4i", 0, 0.1674, 0], ["Al", "4j", 0, 0.167, 0.5]], "relaxed_in": "r²SCAN", "starting_structure": "a calculated one from the Alexandria database"}, "ground_state": {"method": "r²SCAN", "program": "our DFT code", "energy_above_hull_meV_per_atom": 5, "magnetic_order": "none"}, "notes_on_the_results": {"notes": ["At Al3, a coarser mesh of k-points changes the gradient by 18%.", "By Löwdin's projections, Al1's p orbital along the axis of Vzz holds 0.79 electrons, and the two across it 0.82 each on average; Al2's p orbital along the axis of Vzz holds 0.82 electrons, and the two across it 0.81 each on average; Al3's p orbital along the axis of Vzz holds 0.82 electrons, and the two across it 0.82 each on average. These counts move charge from anions to cations, so they compare only between sites with like neighbours, and to about 0.03 electron. In our tests an imbalance of under 0.2 electron followed the gradient poorly.", "The gradient at Ni1 and Ni2 is less sure than the known error says. In our repeats of gradients over 0.3 × 10²¹ V/m² that passed our other checks, our DFT code's and VASP's sizes differed by over a quarter at 17 of 48 sites of Ni and 12 of 44 of Ir, against 4% of all others.", "At Ni1, Ni2 and Ga, a coarser mesh of k-points may change the gradient by up to a quarter, or by 0.04 × 10²¹ V/m² where it is small.", "At Al3 the asymmetry comes out as 0.54, with Vzz along a, and 27Al's coupling and highest NQR line as 0.111 and 0.032 MHz. Only Vzz is given as a value, and it shows only that the gradient is near zero, since in a metal so small a one may be mostly the k-mesh's noise.", "Where the asymmetry is near 1, Vzz's sign and axis say little."]}, "run_times": {"this_property": ["Our DFT code, r²SCAN single point with electric field gradients (12 atoms, 1,344 k-points): 16 s on 16 vCPUs (AMD EPYC).", "Our DFT code, r²SCAN single point with electric field gradients (12 atoms, 576 k-points): 37 s on 4 vCPUs (AMD EPYC).", "Our DFT code, r²SCAN single point (12 atoms, 576 k-points): 48 s on 4 vCPUs (AMD EPYC).", "Together these used 9.9 vCPU-minutes."]}}